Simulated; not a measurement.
{"formula": "Sr2Zn(BO3)2", "space_group": "C2/m", "property": "relaxed structure and formation energy", "method": {"name": "r²SCAN", "program": "dft", "known_error": "On oxides and halides in our tests, it missed measured formation enthalpies by 0.07 eV per atom and volumes by 1% on average. Its competing phases and elements may have used any of our builds. Put on one zero, their energies agreed within 0.13 meV per atom in nine of ten, but about one magnetic run in fifty ended in another state."}, "notes": ["A learned potential took the relaxation's first steps, and DFT finished it. No distortion of lower symmetry was looked for, except any that an order of spins or orbitals brings, so the crystal may be unstable against one.", "The hull is built from a list of measured and predicted phases of these elements, in the same method. Most of those were relaxed by a learned potential and then loosely by DFT, which in a few left the potential's cell as it was.", "A label such as O1 counts that element's sites, in the structure's order.", "Our list of phases has no other structure of this formula, so none was compared.", "The gap in r²SCAN is typically 20 to 30% too narrow, by our tests."], "values": {"formation_energy_eV_per_atom": -2.766, "energy_above_hull_meV_per_atom": 10, "cohesive_energy_eV_per_atom": 5.9, "band_gap_eV": 4.63, "gap_is_direct": true, "least_direct_gap_eV": 4.63, "density_g_per_cm3": 4.73, "volume_Å3_per_atom": 11.43, "magnetic_order": "none", "dimensions_of_bonding": 3, "is_polar": false, "nearest_neighbours_Å": {"B–O": 1.37, "Zn–O": 2.07, "Sr–O": 2.59}, "neighbours": {"Sr": "9 O at 2.59 to 2.70 Å", "Zn": "6 O (4 at 2.07 and 2 at 2.25 Å) [ZnO₆ octahedron, angles 83 to 97°]", "B": "3 O (1 at 1.37 and 2 at 1.39 Å)", "O1": "1 B at 1.37 Å, 1 Zn at 2.25 Å (B–O–Zn 174°) and 3 Sr (1 at 2.65 and 2 at 2.70 Å)", "O2": "1 B at 1.39 Å, 1 Zn at 2.07 Å (B–O–Zn 126°) and 3 Sr (1 at 2.59, 1 at 2.65 and 1 at 2.67 Å)"}, "shortest_distances_of_other_pairs_Å": {"Sr–B": 3.01, "Sr–Zn": 3.25, "Sr–Sr": 3.39}, "lowest_mixture_of_other_formulas": [{"formula": "Sr3(BO3)2", "space_group": "R-3c", "share_of_atoms": 0.5, "formation_energy_eV_per_atom": -3.097, "structure_is_from": "the Materials Project"}, {"formula": "SrB2O4", "space_group": "P2_1/c", "share_of_atoms": 0.318, "formation_energy_eV_per_atom": -2.923, "structure_is_by_analogy": true}, {"formula": "ZnO", "space_group": "P6_3mc", "share_of_atoms": 0.182, "formation_energy_eV_per_atom": -1.636, "structure_is_from": "the Materials Project"}], "energy_above_that_mixture_meV_per_atom": 10}, "structure": {"cell": {"a": 9.151, "b": 5.118, "c": 6.075, "beta": 117.88}, "sites": [["Sr", "4i", 0.2071, 0, 0.6866], ["Zn", "2a", 0, 0, 0], ["B", "4i", 0.4432, 0, 0.2366], ["O", "4i", 0.2772, 0, 0.1628], ["O", "8j", 0.0299, 0.2677, 0.2727]], "relaxed_in": "r²SCAN", "before_relaxation": {"source": "a calculated one from the Open Quantum Materials Database", "space_group": "C2/m", "cell": {"a": 9.147, "b": 5.121, "c": 6.086, "beta": 118.03}, "sites": [["Sr", "4i", 0.2075, 0, 0.6868], ["Zn", "2a", 0, 0, 0], ["B", "4i", 0.4428, 0, 0.2375], ["O", "4i", 0.2759, 0, 0.1629], ["O", "8j", 0.0305, 0.2673, 0.2746]]}}, "notes_on_the_results": {"notes": ["Through its 9 O, Sr shares faces with 1 Sr and 1 Zn, edges with 4 Sr, 3 Zn and 3 B, and corners with 6 Sr and 3 B. Through its 6 O, Zn shares faces with 2 Sr, edges with 6 Sr, and corners with 6 B. Through its 3 O, B shares edges with 3 Sr, and corners with 3 Sr and 3 Zn.", "The formation energy is relative to fcc Sr (ferromagnetic in r²SCAN, unlike the real metal; the moments lower that metal by about 8 meV per Sr atom), hcp Zn, α-rhombohedral B and O₂ molecules.", "The SrB₂O₄ in the mixture lies 7 meV per atom below a measured form, which is in space group Pbcn (COD 2004652).", "No moments survive from a start with parallel spins.", "The band gap is direct, at Γ."]}, "run_times": {"relaxation_and_ground_state": ["The learned potential PET-MAD, first guess at the structure, which DFT may not use (11 atoms): 15 s on 4 vCPUs (AMD EPYC).", "r²SCAN single point, 2 runs (11 atoms): 13 s (72 k-points, spin-polarised) and 19 s (288 k-points) on 4 vCPUs (AMD EPYC).", "r²SCAN relaxation (11 atoms, 72 k-points, 6 steps): 12 s on 4 vCPUs (AMD EPYC).", "r²SCAN single point with band energies, 2 runs (11 atoms, 72 k-points): 7 s (bands at 10 k-points) and 21 s (bands at 139 k-points) on 4 vCPUs (AMD EPYC).", "Together these used 5.8 vCPU-minutes."]}}